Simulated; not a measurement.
{"formula": "La2(C4H4O5)2(C2O4)·2H2O", "space_group": "P2_1/c", "property": "a calculation that gave no result", "of": {"calculation": "the study of a defect", "settings": {"put": "S", "on": "O", "light": true}}, "method": {"name": "the study of a defect, for the crystal as relaxed in r²SCAN+rVV10", "program": "VASP 6.6.1"}, "notes": ["The remaining notes are on the crystal's structure and ground state.", "The gap in r²SCAN+rVV10 is typically 20 to 30% too narrow, by our tests."], "structure": {"cell": {"a": 6.924, "b": 17.333, "c": 6.827, "beta": 104.97}, "sites": [["La", "4e", 0.2351, 0.0817, 0.4212], ["H", "4e", -0.0012, 0.1904, 0.8073], ["H", "4e", 0.0622, 0.6998, 0.4581], ["H", "4e", 0.2951, 0.7168, 0.0109], ["H", "4e", 0.3613, 0.0982, 0.9194], ["H", "4e", 0.332, 0.6794, 0.2581], ["H", "4e", 0.4795, 0.5499, 0.6558], ["C", "4e", 0.0237, 0.2258, 0.9455], ["C", "4e", 0.0963, 0.5221, 0.4962], ["C", "4e", 0.2449, 0.2232, 0.0528], ["C", "4e", 0.2342, 0.5966, 0.0219], ["C", "4e", 0.2334, 0.6772, 0.1048], ["O", "4e", 0.0328, 0.6964, 0.1002], ["O", "4e", 0.0703, 0.5649, 0.9361], ["O", "4e", 0.083, 0.5703, 0.3577], ["O", "4e", 0.2519, 0.506, 0.6318], ["O", "4e", 0.309, 0.1588, 0.1301], ["O", "4e", 0.3471, 0.2173, 0.555], ["O", "4e", 0.3862, 0.0731, 0.8007], ["O", "4e", 0.3986, 0.5628, 0.0399]], "relaxed_in": "r²SCAN+rVV10", "starting_structure": "a measured one from the Crystallography Open Database"}, "ground_state": {"method": "r²SCAN+rVV10", "program": "our DFT code", "energy_above_hull_meV_per_atom": 126, "magnetic_order": "none"}, "notes_on_the_results": {"notes": ["It was stopped before it finished."]}, "run_times": {"this_calculation": ["Our DFT code, r²SCAN single point, 2 runs (80 atoms): 10 s (12 k-points) and 21 s (60 k-points) on 16 vCPUs (AMD EPYC).", "Our DFT code, r²SCAN single point with band energies, 3 runs (80 atoms): from 16 s (12 k-points, bands at 12 k-points) to 27 s (12 k-points, bands at 42 k-points) on 16 vCPUs (AMD EPYC), summing to 61 s.", "Our DFT code, HSE06 single point with band energies (80 atoms, 10 k-points, bands at 1 k-point): 4.2 min on 32 vCPUs (AMD EPYC).", "Our DFT code, r²SCAN DFPT Γ-point phonons, permittivity and Born charges with their ground state (80 atoms, 12 k-points, further k-points of its own for the field's response): 5.2 min on 16 vCPUs (AMD EPYC).", "pydefect, finite-size charge corrections, 15 runs: 3 to 11 s each on 4 vCPUs, summing to 90 s."]}}